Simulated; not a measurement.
{"fragment": "CoCl2", "formula": "CoCl2", "face": "CoSi(100)", "about": "Part of a network of reactions for the thermal atomic layer deposition of CoSi on itself. The slab was cut from the crystal at rev-vdW-DF2's lattice (a = 4.419 Å), and is 7.5 Å thick, with its lowest 50% of atoms held and Co and Si outermost. In rev-vdW-DF2 it had the lowest surface energy, by only 1 to 3%, of 29 endings of 6 low-index faces that aren't polar, each in its smallest cell, at chemical potentials midway between those of the film's equilibria with its two neighbouring solids. In rev-vdW-DF2's tests of this slab with Cl, CO and an adatom, a finer k-mesh than the energies' moved an energy of adsorption by up to 0.008 eV (0.5%), a wider cell (where the site was the same) by 0.005 eV (0.3%), and more held layers by 0.01 eV (0.7%), where the percentages are of those energies' mean size. The clean slab has no moment in rev-vdW-DF2, but r²SCAN+rVV10 has a magnetic state that is 20 meV an atom lower, which isn't used.", "method": "Plane-wave PAW DFT. rev-vdW-DF2 made the structures and vibrations, from starts that learned potentials proposed, and r²SCAN+rVV10, optB88-vdW and RPBE are single points on those structures. optB88-vdW is close kin to rev-vdW-DF2, so their agreement shows little, and RPBE has no dispersion, so it binds large fragments too weakly. A star marks what is adsorbed. Each fragment is alone in its cell on a clean face, where a film that grows is crowded and rough. Energies are electronic, with no zero-point energy unless they say so. The slab is Co48Si48, with its lowest 48 atoms held, in a cell of 1.17 nm² by 22.5 Å, with a dipole correction. Its k-mesh is 2×2 shifted for structures and 3×3 for energies, which are extrapolated from a Gaussian smearing of 0.2 eV. Each energy had a search for lower electronic states. rev-vdW-DF2's also tested for a magnet, and the other methods have spin only where it found one. Free molecules and solids were relaxed in rev-vdW-DF2 too, in cells and meshes of their own, and each method has one cutoff for them and the slab. Atoms count as bonded within 1.22 times the sum of their covalent radii plus 0.1 Å, and hollows of different stacking aren't told apart. Wavenumbers are with the slab held still, so by the reduced mass the stretch of a bond to one of its atoms is too low, by up to about half where that atom is much the lighter.", "search": "The learned potential PET-MAD relaxed 112 starts, which were made by bringing the free molecule down onto the face, and as that could put its centre on the slab, 48 more that were docked. It then tried 64 changes to the lowest. Another learned potential relaxed 144 more starts. DFT relaxed 2 of the proposed structures.", "known_errors": ["Against 9 binding energies of H, O and small molecules on Ru, Rh and Ir, derived from measurements, the mean absolute error was 0.33 eV (29% of the mean size) in rev-vdW-DF2, 0.49 (43%) in r²SCAN+rVV10, 0.33 (29%) in optB88-vdW and 0.29 (25%) in RPBE. In rev-vdW-DF2, all of them were too strong. RPBE's error is mostly that of NH₃ and two alkanes, which it binds too weakly or not at all. In rev-vdW-DF2, 7 differences between them of over 0.2 eV (0.61 on average) were 25% off, and 100% had the right sign. So rev-vdW-DF2 missed our pass mark (0.2 eV and 25%, with differences under 50% off and 85% right in sign). Trends between faces are barely tested. No measured case had a halogen, a precursor or a large ligand, or was on Mo or a compound.", "In all 26 whole reactions that were checked against tabulated enthalpies (of metal halides, carbonyls and RuO₄), all four methods put the way from the gaseous precursor to the film too far uphill, by a mean 1.6 to 1.9 eV a molecule (47% to 57% of the mean size). Their spread doesn't show this error, and how it's shared among the steps is unknown.", "A random 75 early fragments were searched again, about three times as hard and from another seed. In rev-vdW-DF2 that found a state over 0.1 eV lower (3% of a mean formation energy) in 6 of them, by at most 0.8 eV. The larger ones among them had had about 50 to 65 starts on PET-MAD, where later ones have 112."], "first_starts_that_became_something_else_on_PET-MAD": {"CoCl* + Cl*": 5}, "adsorption_energy_eV": {"reaction": "CoCl2(g) → CoCl2*", "unpaired_electrons_in_the_gas": 3, "rev-vdW-DF2": -3.98, "r²SCAN+rVV10": -3.44, "optB88-vdW": -3.85, "RPBE": -2.61, "range": "1.37 eV, 39% of their mean size (0.54 eV without RPBE)", "signs": "agree"}, "formation_energy_eV": {"reaction": "Co(solid) + 2 HCl(g) → CoCl2* + H2(g)", "rev-vdW-DF2": -2.48, "r²SCAN+rVV10": -2.54, "optB88-vdW": -2.57, "RPBE": -1.68, "range": "0.89 eV, 38% of their mean size (0.09 eV without RPBE)", "signs": "agree"}, "desorption": {"about": "Whole, by detailed balance with an ideal gas, assuming that every collision sticks with no barrier, on 15 sites a nm². It may react sooner. The adsorbate's atoms vibrate harmonically on a rigid slab, with imaginary modes and those under 50 cm⁻¹ raised to that, which understates the entropy of what is loosely bound.", "°C": [200, 300, 400], "rev-vdW-DF2_zero_point_change_on_adsorbing_eV": 0.04, "free_energy_of_adsorption_at_10_Pa_eV": {"rev-vdW-DF2": [-2.58, -2.3, -2.02], "r²SCAN+rVV10": [-2.05, -1.77, -1.49], "optB88-vdW": [-2.46, -2.18, -1.9], "RPBE": [-1.21, -0.93, -0.66]}, "log10_rate_constant_per_s": {"rev-vdW-DF2": [-23.7, -16.4, -11.4], "r²SCAN+rVV10": [-17.9, -11.7, -7.4], "optB88-vdW": [-22.3, -15.3, -10.5], "RPBE": [-9.1, -4.4, -1.1], "range": [14.6, 12.0, 10.3], "range_without_RPBE": [5.8, 4.7, 4.0]}}, "in_rev-vdW-DF2": {"bonded": "Co to 3 Co and 2 Si; Cl to 1 Co (×2)", "bonds_to_the_slab_Å": {"Co1–Si(s)": [2.18, 2.21], "Co1–Co(s)": [2.48, 2.67, 2.75], "Cl2–Co(s)": [2.26], "Cl3–Co(s)": [2.25]}, "own_bonds_Å": {"Co1–Cl2": 2.23, "Co1–Cl3": 2.21}, "bader_charge_e": -0.94, "bader_charges_e": {"Co1": 0.04, "Cl2": -0.5, "Cl3": -0.47}, "work_function_eV": {"clean": 4.79, "with_it": 5.23}, "d_band_centre_of_the_bonded_atoms_when_clean_eV": -1.15, "largest_move_of_a_slab_atom_Å": 0.19, "wavenumbers_cm-1": "75 86 112 166 202 217 228 305 316", "poses_and_their_eV_above_it_on_the_structures_mesh": [["Co to 3 Co and 2 Si; Cl to 1 Co (×2)", 0.0], ["Co to 3 Co and 2 Si; Cl to 1 Co (×2)", 0.11]], "structure_Å": "Co1 0.00 0.00 1.16; Cl2 -1.01 -1.66 2.26; Cl3 1.76 0.72 2.28; Co(s) -1.72 0.21 -0.88; Si(s) 0.46 -0.80 -0.81; Si(s) -0.16 1.91 0.05; Co(s) -1.09 -2.30 0.10; Co(s) 2.10 0.71 0.05"}, "run_times": ["a search for a fragment's poses with the learned potential PET-MAD (99 atoms): 795 s on 16 vCPUs (AMD EPYC).", "relaxations with a learned potential, and not DFT (99 atoms): 17 s on one shared H100.", "rev-vdW-DF2 relaxation of a slab, 3 runs (96 to 99 atoms): 26 to 204 s each on 16 vCPUs (AMD EPYC).", "rev-vdW-DF2 single point on a slab, with a search for lower electronic states, 3 runs (96 to 99 atoms): 20 to 699 s each on 16 vCPUs (AMD EPYC).", "r²SCAN+rVV10 single point on a slab, with a search for lower electronic states, 2 runs (96 to 99 atoms): 140 to 207 s each on 16 vCPUs (AMD EPYC).", "optB88-vdW single point on a slab, with a search for lower electronic states, 2 runs (96 to 99 atoms): 38 to 39 s each on 16 vCPUs (AMD EPYC).", "RPBE single point on a slab, with a search for lower electronic states, 2 runs (96 to 99 atoms): 33 to 77 s each on 16 vCPUs (AMD EPYC).", "rev-vdW-DF2 force constants of an adsorbate by finite differences in the DFT code (99 atoms): 307 s on 16 vCPUs (AMD EPYC)."]}